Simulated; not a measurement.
{"fragment": "Hf(NH3)I", "formula": "HfH3NI", "face": "HfN(100)", "about": "Part of a network of reactions for the thermal atomic layer deposition of HfN on itself. The slab was cut from the crystal at rev-vdW-DF2's lattice (a = 4.529 Å), and is 6.9 Å thick, with its lowest 50% of atoms held and Hf and N outermost. In rev-vdW-DF2 it had the lowest surface energy of 6 endings with the film's own formula, of 6 low-index faces that aren't polar, each in its smallest cell. In rev-vdW-DF2's tests of this slab with Cl, CO and an adatom, a finer k-mesh than the energies' moved an energy of adsorption by up to 0.02 eV (1.1%), a wider cell (where the site was the same) by 0.01 eV (0.6%), and more held layers by 0.07 eV (3.0%), where the percentages are of those energies' mean size. Its low work function can bring the program's warning of density in the vacuum, but 7.5 Å more vacuum moved the energies of NH₃, NH₂ and Br by at most 0.001 eV (0.1% of their binding). Vibrations are taken on a rigid slab, so by the reduced mass the stretch of a bond to one of its N, other than H's, can be a quarter or more too low.", "method": "Plane-wave PAW DFT. rev-vdW-DF2 made the structures and vibrations, from starts that learned potentials proposed, and r²SCAN+rVV10, optB88-vdW and RPBE are single points on those structures. optB88-vdW is close kin to rev-vdW-DF2, so their agreement shows little, and RPBE has no dispersion, so it binds large fragments too weakly. A star marks what is adsorbed. Each fragment is alone in its cell on a clean face, where a film that grows is crowded and rough. Energies are electronic, with no zero-point energy unless they say so. The slab is Hf40N40, with its lowest 40 atoms held, in a cell of 1.03 nm² by 27.5 Å, with a dipole correction. Its k-mesh is 2×2 shifted for structures and 3×3 for energies, which are extrapolated from a Gaussian smearing of 0.2 eV. Each energy had a search for lower electronic states. rev-vdW-DF2's also tested for a magnet, and the other methods have spin only where it found one. Free molecules and solids were relaxed in rev-vdW-DF2 too, in cells and meshes of their own, and each method has one cutoff for them and the slab. Atoms count as bonded within 1.22 times the sum of their covalent radii plus 0.1 Å, and hollows of different stacking aren't told apart. Wavenumbers are with the slab held still, so by the reduced mass the stretch of a bond to one of its atoms is too low, by up to about half where that atom is much the lighter.", "search": "The learned potential PET-MAD relaxed 112 starts, which were made by docking it at random sites. It then tried 64 changes to the lowest. Another learned potential relaxed 144 more starts. DFT relaxed 3 of the proposed structures.", "known_errors": ["Against 9 binding energies of H, O and small molecules on Ru, Rh and Ir, derived from measurements, the mean absolute error was 0.33 eV (29% of the mean size) in rev-vdW-DF2, 0.49 (43%) in r²SCAN+rVV10, 0.33 (29%) in optB88-vdW and 0.29 (25%) in RPBE. In rev-vdW-DF2, all of them were too strong. RPBE's error is mostly that of NH₃ and two alkanes, which it binds too weakly or not at all. In rev-vdW-DF2, 7 differences between them of over 0.2 eV (0.61 on average) were 25% off, and 100% had the right sign. So rev-vdW-DF2 missed our pass mark (0.2 eV and 25%, with differences under 50% off and 85% right in sign). Trends between faces are barely tested. No measured case had a halogen, a precursor or a large ligand, or was on Mo or a compound.", "In all 26 whole reactions that were checked against tabulated enthalpies (of metal halides, carbonyls and RuO₄), all four methods put the way from the gaseous precursor to the film too far uphill, by a mean 1.6 to 1.9 eV a molecule (47% to 57% of the mean size). Their spread doesn't show this error, and how it's shared among the steps is unknown.", "A random 75 early fragments were searched again, about three times as hard and from another seed. In rev-vdW-DF2 that found a state over 0.1 eV lower (3% of a mean formation energy) in 6 of them, by at most 0.8 eV. The larger ones among them had had about 50 to 65 starts on PET-MAD, where later ones have 112."], "first_starts_that_became_something_else_on_PET-MAD": {"HfI* + NH3*": 2}, "formation_energy_eV": {"reaction": "Hf(solid) + HI(g) + NH3(g) → Hf(NH3)I* + 0.5 H2(g)", "rev-vdW-DF2": -1.98, "r²SCAN+rVV10": -2.44, "optB88-vdW": -2.19, "RPBE": -1.18, "range": "1.26 eV, 65% of their mean size (0.46 eV without RPBE)", "signs": "agree"}, "in_rev-vdW-DF2": {"bonded": "Hf to 4 Hf and 1 N; I to 1 Hf", "bonds_to_the_slab_Å": {"Hf1–N(s)": [2.1], "Hf1–Hf(s)": [3.07, 3.1, 3.11, 3.16], "I2–Hf(s)": [3.06]}, "own_bonds_Å": {"Hf1–I2": 2.9, "Hf1–N3": 2.37, "N3–H4": 1.03, "N3–H5": 1.03, "N3–H6": 1.03}, "bader_charge_e": 0.07, "bader_charges_e": {"Hf1": 0.76, "I2": -0.68, "N3": -1.12, "H4": 0.37, "H5": 0.38, "H6": 0.37}, "work_function_eV": {"clean": 2.87, "with_it": 2.4}, "d_band_centre_of_the_bonded_atoms_when_clean_eV": 1.45, "moment_of_the_cell_μB": 0.98, "largest_move_of_a_slab_atom_Å": 0.12, "wavenumbers_cm-1": "28 40 50 56 71 78 84 122 152 311 443 496 1149 1576 1579 3300 3410 3411", "structure_Å": "Hf1 0.00 0.00 2.05; I2 2.45 -1.20 3.01; N3 -0.89 0.37 4.21; H4 -1.05 1.37 4.33; H5 -1.81 -0.09 4.25; H6 -0.33 0.03 5.01; Hf(s) -0.97 -2.08 -0.03; Hf(s) 1.10 2.03 -0.03; Hf(s) -2.01 1.02 -0.04; Hf(s) 2.13 -1.06 -0.04; N(s) 0.06 -0.02 -0.06"}, "run_times": ["a search for a fragment's poses with the learned potential PET-MAD (86 atoms): 637 s on 16 vCPUs (Intel Xeon).", "relaxations with a learned potential, and not DFT (86 atoms): 27 s on one shared H100.", "rev-vdW-DF2 relaxation of a slab, 4 runs (80 to 86 atoms): 41 to 2,038 s each on 16 vCPUs (AMD EPYC, Intel Xeon).", "rev-vdW-DF2 single point on a slab, with a search for lower electronic states, 3 runs (80 to 86 atoms): 36 to 1,392 s each on 16 vCPUs (AMD EPYC, Intel Xeon).", "r²SCAN+rVV10 single point on a slab, with a search for lower electronic states, 2 runs (80 to 86 atoms): 328 to 1,364 s each on 16 vCPUs (Intel Xeon).", "optB88-vdW single point on a slab, with a search for lower electronic states, 2 runs (80 to 86 atoms): 99 to 1,583 s each on 16 vCPUs (Intel Xeon).", "RPBE single point on a slab, with a search for lower electronic states, 2 runs (80 to 86 atoms): 116 to 492 s each on 16 vCPUs (Intel Xeon).", "rev-vdW-DF2 force constants of an adsorbate by finite differences in the DFT code (86 atoms): 1,183 s on 16 vCPUs (AMD EPYC)."]}